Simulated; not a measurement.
{"formula": "MgSnAsP", "space_group": "I2_12_12_1", "property": "effective masses", "method": {"name": "r²SCAN+rVV10 without spin–orbit coupling or phonons, as the bare bands' conductivity masses, averaged over each edge's carriers at 300 K", "program": "The DFT code and BoltzTraP2 26.3.1", "known_error": "In our tests against HSE06 with spin–orbit coupling, r²SCAN's mean masses were 8% off for the electrons of 12 semiconductors and 13% off for the holes of nine, which were mostly too light."}, "notes": ["A carrier's mass is the harmonic mean over directions.", "The distance to the next band is the least at one k-point, among the states within 0.1 eV of the edge.", "Spin–orbit coupling on its heavy atoms can change the masses markedly.", "The remaining notes are on the crystal's structure and ground state.", "The gap in r²SCAN+rVV10 is typically 20 to 30% too narrow, by our tests."], "values": {"electron_mass_mₑ": 0.14, "electron_masses_by_direction_mₑ": {"along c": 0.14, "along a": 0.14, "along b": 0.14}, "electron_density_of_states_mass_mₑ": 0.13, "effective_density_of_conduction_states_at_300_K_per_cm3": 1.2e+18, "conduction_bottom_at": "Γ", "distance_to_the_next_conduction_band_eV": 0.36, "hole_mass_mₑ": 0.58, "hole_masses_by_direction_mₑ": {"along c": 0.55, "along a": 0.58, "along b": 0.63}, "hole_density_of_states_mass_mₑ": 0.88, "effective_density_of_valence_states_at_300_K_per_cm3": 2.1e+19, "valence_top_at": "Γ", "distance_to_the_next_valence_band_eV": 0.01}, "structure": {"cell": {"a": 5.931, "b": 6.012, "c": 11.677}, "sites": [["Mg", "4c", 0, 0.25, 0.1169], ["Sn", "4c", 0, 0.25, 0.6236], ["As", "4a", 0.7562, 0, 0.25], ["P", "4b", 0.25, 0.9916, 0]], "relaxed_in": "r²SCAN+rVV10", "starting_structure": "a calculated one from the Open Quantum Materials Database"}, "ground_state": {"method": "r²SCAN+rVV10", "program": "dft", "energy_above_hull_meV_per_atom": 3, "magnetic_order": "none"}, "run_times": {"this_property": ["r²SCAN+rVV10 single point with band energies (8 atoms, 48 k-points, bands at 48 k-points): 17 s on 4 vCPUs (AMD EPYC).", "r²SCAN+rVV10 single point with band energies, 5 runs (8 atoms, 48 k-points): from 13 s (bands at 263 k-points) to 49 s (bands at 320 k-points) on 16 vCPUs (AMD EPYC), summing to 2.3 min.", "BoltzTraP2, band interpolation and Boltzmann transport (8 atoms, 6 bands, 790 irreducible k-points): 28 s on 4 vCPUs (AMD EPYC).", "Together these used 40 vCPU-minutes."]}}